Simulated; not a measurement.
{"formula": "YTiO3", "space_group": "Pnma", "property": "the elastic constants, and the bulk, shear and Young's moduli", "method": {"name": "small strains, starting from the crystal as relaxed in vdW-DF3-opt2", "program": "VASP 6.6.1", "run_in": "vdW-DF3-opt2", "as_run": ["VASP strained the relaxed crystal, in vdW-DF3-opt2."], "in_general": "The cell is strained slightly along each independent direction, its atoms are relaxed, and the elastic constants are read from the stresses, in the ground state's own method and magnetic order. The moduli are Hill's means for a dense polycrystal at 0 K. They say how a perfect crystal gives at first, and nothing of when it yields or breaks. Our DFT code, VASP or ABINIT gives the forces and stresses, and our own scripts fit the constants to them. Outside our DFT code they also relax the atoms, and they correct VASP's stress for its cutoff.", "caveats": ["The ground state's runs didn't search the filling of the open d or f shell, so a state of lower energy, perhaps with a gap, may have been missed."]}, "notes": ["VASP strained the relaxed crystal, in vdW-DF3-opt2."], "structure": {"cell": {"a": 5.677, "b": 7.608, "c": 5.296}, "sites": [["Y", "4c", 0.0723, 0.25, 0.4795], ["Ti", "4a", 0, 0, 0], ["O", "4c", 0.4548, 0.25, 0.62], ["O", "8d", 0.1973, 0.5572, 0.6891]], "relaxed_in": "vdW-DF3-opt2", "starting_structure": "a measured one from the Crystallography Open Database"}, "values": {"bulk_modulus_in_GPa": null, "shear_modulus_in_GPa": null, "Young's_modulus_in_GPa": null}, "notes_on_the_results": {"notes": ["Stiffness: no result. A strained cell's calculation didn't finish."]}, "run_times": {"this_calculation": ["The learned potential PET-OMat, finite-difference Hessian to precondition DFT's relaxation, 2 runs (20 atoms): 10 to 14 s each on 4 vCPUs (Intel Xeon).", "VASP, vdW-DF3-opt2 relaxation in a fixed cell for the elastic constants (20 atoms, 880 k-points, spin-polarised, 8 steps): 6.8 h on 32 vCPUs (Intel Xeon).", "VASP, vdW-DF3-opt2 relaxation in a fixed cell for the elastic constants, unfinished (20 atoms, 880 k-points, spin-polarised): 10 h on 32 vCPUs (AMD EPYC).", "Together these used 539 vCPU-hours."]}}